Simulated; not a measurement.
{"property": "adsorption energy", "adsorbate": "Mo(C6H6)2", "adsorbate_name": "bis(benzene)molybdenum", "adsorbate_formula": "C12H12Mo", "surface": "bare Cu(111)", "series": ["Adsorption of compounds of Mo on bare Cu(111), changing the ligands", "Adsorption of Mo(C6H6)2 on the close-packed faces of bare metals, changing the metal", "Adsorption of Mo(C6H6)2 on the metals, nitrides and oxides that meet in selective deposition, changing the surface"], "definition": "The energy of the slab with one adsorbate, less those of the relaxed clean slab and the free adsorbate, so that a negative one means binding. It has no zero-point, thermal or spin–orbit term.", "method": "Plane-wave PAW DFT, with a dipole correction and Gaussian smearing of 0.2 eV, extrapolated to none. r²SCAN+rVV10 relaxed the slabs at a cutoff of 570 eV with a shifted 2×2 mesh, and their energies are single points with a shifted 4×4 mesh. rev-vdW-DF2 and vdW-DF2 each relaxed the lowest structure and its references again, with no search of its own (so a looser form may be lower in it) and with the slab scaled to its own lattice, at 510 eV (570 for vdW-DF2). The free adsorbate is in a box, at Γ with 0.01 eV of smearing, relaxed from a conformer that the learned potential OrbMol chose. The DFT code's cutoffs are the middle of a smooth edge, and its single points have its search for lower electronic states. The slab's runs have no spin, and that with the adsorbate was tested for a magnetic state.", "slab": "The slab was cut from the bulk crystal, with 4 atomic layers. The lowest 2 are held at the bulk's places. Its cell has 64 Cu, and one adsorbate on one side, which is 1.14 per nm².", "search": "The learned potential PET-MAD with D3 and another learned potential proposed poses from 240 starts and 48 further moves. DFT took a few steps in 14 trials, and went on to relax 4. The search was for the whole molecule, and didn't look for its reactions, whose products may lie much lower. A further search with PET-MAD, from 80 more starts, let the molecule's ligands slip on its metal, and DFT's trials include its best whole poses. Starts were put in contact, so a barrier may lie between the gas and a structure here.", "known_errors": "Against 16 measured energies of NH₃ and small organic molecules on Cu, Ag, Au and Pt, r²SCAN+rVV10 failed our check. It missed them by 0.22 eV on average (31% of their mean), always binding too strongly, and changes between like cases by 0.22 eV (42%). The other methods' errors in the energies were 11% in rev-vdW-DF2, 34% in vdW-DF2 and 55% in RPBE (4 cases). None of those adsorbates had Mo. Against the RPA on its own structures, on Cu, Ru, Mo and TiN, r²SCAN+rVV10 bound molecules more strongly by 0.42 eV on average (44%, in 38 cases), and atoms and radicals by 0.45 eV (12%, in 17). rev-vdW-DF2 did so by 21% and 13%. In 70 random cases, two searches that were at least as thorough as this one differed by over 0.05 eV in five (by up to 1.2 eV, or about 50%), and in a sixth only one of them found a minimum with the molecule whole. So a lower structure is missed in a few per cent or more. In 25 cases, 1.3 to 2 times the area moved the energy by 0.02 eV on average (1%), and 0.19 at most. On ten metallic faces two more held layers moved CO's and O's energies by 0.06 eV on average (2%), and by 0.13 at most.", "adsorption_energy_eV": {"r²SCAN+rVV10": -1.05, "rev-vdW-DF2": -0.84, "vdW-DF2": -0.7}, "agreement": "The 3 functionals agree on the sign. They span 0.35 eV, or 33% of r²SCAN+rVV10's value.", "log10_of_the_desorption_rate_per_s": {"about": "Only an estimate, which takes the binding energy for the barrier. Its prefactor of 1e16 per second is assumed, and could be off by two or three powers of ten. Each 0.1 eV of error in the energy is about another, and r²SCAN+rVV10 mostly binds too strongly, so the true rate is probably higher, and may lie outside the range. A reaction may come first.", "150 °C": {"r²SCAN+rVV10": 3, "range_over_the_functionals": [3, 8]}, "300 °C": {"r²SCAN+rVV10": 7, "range_over_the_functionals": [7, 10]}}, "in_r²SCAN+rVV10": {"geometry": {"about": "A bond here is a distance within 0.4 Å of the sum of two covalent radii, or 0.3 Å with H.", "binding": "No atom of it is within bonding distance of the surface, and it has no ordinary hydrogen bond.", "pair_that_comes_nearest_to_a_bond_ang": {"adsorbate C to surface Cu": 2.89}, "height_of_its_lowest_C_over_the_outermost_Cu_ang": 2.89, "largest_move_in_the_slab_but_for_H_ang": {"Cu": 0.02}, "shortest_distance_to_its_periodic_images_ang": 5.73}, "parts_of_the_energy_eV": {"straining_the_slab": 0.01, "straining_the_adsorbate": 0.0, "between_its_periodic_images_without_the_slab": -0.02, "joining_the_two_in_those_shapes": -1.04}, "rVV10's_term_within_the_whole_eV": -0.62, "bader_charges_e": {"net_on_the_adsorbate's_atoms": 0.16}, "dipole_of_the_free_adsorbate_debye": 0.0, "work_function_clean_and_covered_eV": [4.93, 3.33], "d_band_centre_of_the_clean_site_from_the_fermi_level_eV": {"Cu": -2.6}, "structure": {"about": "In Å, from the slab's nearest atom, with z along the outward normal.", "cell_ang": [[10.07, 0.0, 0.0], [-5.035, 8.721, 0.0], [0.0, 0.0, 27.0]], "adsorbate": ["Mo 1.25 0.78 4.67", "C 1.24 -0.63 6.45", "C 0.01 0.08 6.44", "C 0.01 1.50 6.44", "C 1.24 2.20 6.45", "C 2.47 1.49 6.45", "C 2.47 0.08 6.45", "H 1.23 -1.71 6.43", "H -0.93 -0.46 6.42", "H -0.93 2.04 6.42", "H 1.24 3.29 6.42", "H 3.40 2.03 6.43", "H 3.40 -0.47 6.44", "C 2.48 1.49 2.90", "C 2.48 0.07 2.90", "C 1.25 -0.64 2.90", "C 0.02 0.07 2.89", "C 0.02 1.49 2.89", "C 1.25 2.20 2.89", "H 3.42 2.03 2.90", "H 3.42 -0.47 2.91", "H 1.25 -1.72 2.90", "H -0.92 -0.47 2.89", "H -0.92 2.04 2.88", "H 1.25 3.29 2.89"], "nearest_atoms_of_the_slab": ["Cu 0.00 0.00 0.00", "Cu 1.27 2.20 0.00", "Cu 2.54 0.00 0.00", "Cu -1.26 2.19 -0.02", "Cu 3.80 2.19 -0.01", "Cu 1.27 -2.19 -0.01", "Cu 0.01 4.38 -0.01", "Cu -2.52 0.00 -0.01", "Cu 2.53 4.38 -0.01", "Cu 5.05 0.00 0.00", "Cu -1.25 -2.18 0.00", "Cu 3.79 -2.18 0.00"]}}, "as_the_other_functionals_relaxed_it": {"rev-vdW-DF2": {"lattice_longer_by_percent": 1.3, "distance_from_its_C_to_Cu_ang": 3.08}, "vdW-DF2": {"lattice_longer_by_percent": 5.4, "distance_from_its_C_to_Cu_ang": 3.51}}, "orbital_levels_from_the_vacuum_eV": {"about": "An empty level within 1.2 eV of the vacuum is left out.", "r²SCAN+rVV10": {"free_adsorbate": {"highest_filled": -3.15, "lowest_empty": -1.27}}}, "runs_below": "They are those on the slab with its adsorbate, and any that ran out of memory. The references' had like inputs, and are left out with their warnings. The first steps were stopped after six on purpose, which the DFT code can call a failure.", "run_times": ["relaxations with a learned potential, and not DFT (89 atoms): 26 s on one shared H100.", "search for poses with the learned potential PET-MAD-S 1.6.0 and D3, 2 runs (89 atoms): 858 to 1,010 s each on 16 vCPUs (AMD EPYC, Intel Xeon).", "r²SCAN+rVV10 first steps from several poses in the DFT code, 4 runs (89 atoms): 551 to 1,249 s each on 8 vCPUs (AMD EPYC, Intel Xeon).", "r²SCAN+rVV10 relaxation, 3 runs (89 atoms): 104 to 282 s each on 8 vCPUs (AMD EPYC).", "r²SCAN+rVV10 single point (89 atoms): 574 s on 32 vCPUs (AMD EPYC).", "r²SCAN+rVV10 single point, 2 runs (89 atoms): 380 to 409 s each on 16 vCPUs (AMD EPYC).", "rev-vdW-DF2 relaxation (89 atoms): 175 s on 8 vCPUs (AMD EPYC).", "rev-vdW-DF2 single point (89 atoms): 123 s on 16 vCPUs (Intel Xeon).", "vdW-DF2 relaxation (89 atoms): 362 s on 8 vCPUs (AMD EPYC).", "vdW-DF2 single point (89 atoms): 131 s on 16 vCPUs (AMD EPYC)."]}